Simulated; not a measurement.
{"formula": "Zr3Te4", "space_group": "C2/m", "property": "surface energy and work function", "of": {"face": "(4 0 -1)", "terminations": ["Te, with Zr at 0.14 Å and Zr at 1.29 Å beneath it as cut", "Te, with Zr at 1.29 Å beneath it as cut"]}, "method": {"name": "r²SCAN+rVV10 on a slab", "program": "dft", "known_error": "In our r²SCAN tests, work functions were 0.2 eV too low on average and up to 0.7 (37 faces of 16 crystals), and five elements' mean surface energies within 21% of measurement; compounds' are untested."}, "notes": ["The surface stress is rough: in our test on one face of a metal, it went from 0.8 to 1.9 N/m with the mesh and the thickness.", "The cut isn't flat, but goes round some atoms.", "The cut breaks 9.9 Zr–Te (2.88 to 3.13 Å) and 2.0 Zr–Zr (3.34 Å) bonds per nm², for the two new faces together.", "The slab's two sides differ, so its energy and stress are their means, and any pair of numbers is in the order of the terminations.", "The slab is bare and stoichiometric. A learned potential (PET-OMat) chose its cut and starting positions, from which r²SCAN+rVV10 relaxed it, with its middle held. A reconstruction may have been missed, and no other thickness was tried.", "The values leave out spin–orbit coupling."], "caution": "The crystal's structure or ground state is in some doubt; see the notes after the results.", "structure": {"cell": {"a": 15.134, "b": 3.926, "c": 7.294, "beta": 118.45}, "sites": [["Zr", "2a", 0, 0, 0], ["Zr", "4i", 0.2494, 0, 0.3022], ["Te", "4i", 0.1031, 0, 0.449], ["Te", "4i", 0.3643, 0, 0.0412]], "relaxed_in": "r²SCAN+rVV10", "starting_structure": "a guess, made by putting other elements into another crystal's structure, and relaxing or resizing it with learned potentials", "slab": {"atoms": 28, "thickness_A": 15.1, "surface_cell": {"a": 3.93, "b": 12.99, "gamma": 81.3}}}, "values": {"mean_surface_energy_J_per_m2": 0.84, "work_function_eV": [3.59, 4.38], "mean_tensile_surface_stress_averaged_over_directions_N_per_m": 0.3, "outer_atoms_move_out_from_slab_middle_A": [{"Te": 0.14}, {"Te": -0.12}]}, "ground_state": {"method": "r²SCAN+rVV10", "program": "dft", "energy_above_hull_meV_per_atom": 14, "magnetic_order": "none"}, "notes_on_the_results": {"notes": ["Another cut of this face gives 0.83 J/m², as the mean of its two sides.", "The remaining notes are on the crystal's structure and ground state.", "Another structure of this formula, one built by analogy with a form of Hf₃Te₄, in space group P6_3/m, lies 13 meV per atom below the crystal."]}, "run_times": {"this_property": ["The learned potential PET-OMat, first guess at the structure, which DFT may not use (7 atoms): 4 s on 4 vCPUs (AMD EPYC).", "The learned potential PET-OMat, screening and relaxations of candidate slabs, 3 runs (at most 112 atoms): from 90 s (1 face) to 3.4 min (15 faces) on 16 vCPUs, summing to 7.1 min.", "r²SCAN+rVV10 relaxation in a fixed cell, 4 runs (cell with vacuum): from 33 s (14 atoms, 50 k-points, 5 steps) to 2.5 min (28 atoms, 30 k-points, 6 steps) on 16 vCPUs (Intel Xeon), summing to 6.8 min.", "r²SCAN+rVV10 single point, 7 runs: from 37 s (7 atoms, 1,078 k-points) to 2.0 min (28 atoms, 70 k-points, cell with vacuum) on 16 vCPUs (Intel Xeon), summing to 8.1 min.", "Together these used 5.9 vCPU-hours.", "These runs were for 4 cuts of its faces together."]}}